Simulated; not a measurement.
{"reaction": "[Co(NH₃)₅(H₂O)]³⁺ + e⁻ ⇌ [Co(NH₃)₅(H₂O)]²⁺", "what": "Reduction of Co(III) with 5 × ammonia, at a net charge of +3, to Co(II), with no proton", "ligand": {"name": "ammonia", "as_a_neutral_molecule": "NH₃", "SMILES_without_its_movable_protons,_and_with_its_donors_numbered": "[NH3:1]"}, "about": "An equilibrium in water at 25 °C and infinite dilution, of the sort that decides what wet etches, cleans and polishes dissolve and keep in solution. A complex here has one central atom, and is given in its lowest form found, with whatever number of bound waters that has. Ions and ligands are crossed to fill series, so many of these species would really precipitate, polymerise or react further, or form too slowly to be seen, and none of that is considered.", "series": ["Reduction of M(III) with 5 × ammonia, at a net charge of +3, to M(II), with no proton", "Reduction of Co(III) with 5 × L, at a net charge of +3, to Co(II), with no proton", "Reduction of Co(III) with n × ammonia, at a net charge of +3, to Co(II), with no proton", "Reduction of Co(III) with 5 × ammonia, at a net charge of q, to Co(II), with no proton"], "method": {"solvent": "There are two models of the water, both inside a continuum. The fuller one gives each solute 12 explicit outer waters, beyond any that are bound to its centre. The other has no outer waters. The continuum has no hydrogen bonds, and hydrates small or highly charged ions too weakly, so without outer waters a reaction that neutralises charge is often too favourable by many powers of ten.", "structures": "The learned potential OrbMol-v2, with a cheap continuum and corrections from DFT, searched the number of bound waters, the donors, the protons' places, the shape and the conformation. The lowest forms were then relaxed in B3LYP-D4 by PySCF, in C-PCM water with SMD's radii, with def2-SVP on H to F, def2-TZVP on heavier atoms (less the main groups' f functions), and diffuse functions on N, chalcogens and halogens. They were ranked by their free energy in ωB97M-V, the main method, less 8 kJ/mol for each bound water, which is our estimate of its gain from outer waters. The lowest was given outer waters, as were any close second and any likely form with one or two more bound waters, which may last only among outer ones. The lowest of those was then taken, by that method and the potential's vibrations, or by DFT's own where those were in doubt. It's used in every method. The model with no outer waters uses the form from which that cluster was begun, which needn't be its own lowest. Except under its clusters, a species is described below as it is with no outer waters.", "outer_waters": "The learned potential searched about 250 arrangements of the outer waters on that form, and B3LYP-D4 relaxed the whole of the likeliest cluster in which the solute keeps its protons and ligands. Its vibrations are from one-sided differences of DFT's forces, less the potential's estimate of their anharmonic error. A solute X has the chemical potential of X(H₂O)₁₂, less that of (H₂O)₁₂ at a twelfth of the liquid's concentration. One minimum so stands for the liquid's many arrangements. Bound waters may come off as it relaxes, which leaves more than 12 outer ones, and those further ones are subtracted at water's own chemical potential. The solute's conformation isn't searched again among the waters, so it may keep an inner hydrogen bond that they would really open. A free ligand, or an ion with only water's ligands, usually has the mean of two or three independent searches. Any CCSD(T) value with outer waters is ωB97M-V's, plus what CCSD(T) changes in the reaction without them, in which each proton is for this counted as H₃O⁺ less H₂O. There is none if a species has another form among the waters.", "free_energies": "All methods share the terms for nuclear motion: a rigid rotor with B3LYP-D4's unscaled harmonic vibrations, from differences of its forces, with Grimme's free-rotor entropy for modes under about 100 cm⁻¹. Small imaginary wavenumbers, which waters' nearly free turns often give, count as real. The terms include the spin's multiplicity and the symmetry number, which for a complex and its clusters is that of its donors on the nearest ideal polyhedron, halved if it's chiral and its ligand isn't. A linear complex has the whole molecule's, if that is larger. Other forms, conformers and orbital degeneracy aren't counted. Solutes are at 1 mol/L, and water is the pure liquid.", "stand_ins": "So it searched again, with a closed-shell element standing in for the centre, for the forms of [Co(NH₃)₅(H₂O)]³⁺. DFT relaxed both results with the real element, and the second was taken if it was clearly lower or a new form.", "energies": "Final energies are single points by PySCF, in the def2-TZVPD basis with density fitting, in SMD's continuum of water at 25 °C, with SMD18's radii for Br and I and at least 2 Å for each metal. Elements past Kr have def2's scalar-relativistic core potentials, and there is no other relativity, no spin–orbit coupling and no counterpoise correction. The second continuum is C-PCM, with 1.2 times the van der Waals radii (1.32 Å for H, and at least 2.4 Å for metals) and no surface tensions. The values in a vacuum are on the same structures. There most ions with two or more negative charges don't bind their last electrons, which only the basis holds in. Open shells are unrestricted. Several fillings of the centre's open shell were tried where its levels lie close. ", "water": "With outer waters, a water molecule's chemical potential is the step from (H₂O)₁₂ to (H₂O)₁₃, by the means of about 16 searches of each. Without them, it's that of one molecule in the continuum, at 55.34 mol/L.", "protons": "With outer waters, the proton's chemical potential is calculated, as the step from (H₂O)₁₂ to H⁺(H₂O)₁₂. Without them it isn't calculated: its hydration free energy is −1112.5 kJ/mol, which Tissandier and colleagues derived from measurements (as given by Kelly, Cramer and Truhlar, J. Phys. Chem. B 111, 408).", "electrons": "The electron is at the standard hydrogen electrode, with H₂ gas at 1 bar calculated in the same method.", "properties": "Charges, spins and Wiberg's bond orders are of ωB97M-V's orbitals in SMD, in intrinsic atomic orbitals that are built on the free atoms' Hartree–Fock orbitals. The frontier levels are that calculation's too, where the lowest empty one is often a diffuse state, and the dipole is about the centre of mass.", "tests": "Of 464 species that were searched again with twice the starts, 13 came out over 14 kJ/mol lower with outer waters, which is 2.5 powers of ten in a constant, and 13 as much higher. The largest fall was 25 kJ/mol. Of 925 searches of outer waters on ions that had several, 1 ended over 25 kJ/mol above their middle one, or the lower of two. Such a stray is left out, but wouldn't be noticed in a complex with a ligand, which nearly always has only one. In 189 reactions with no outer waters, ωB97M-V/def2-QZVPPD was 2.9 kJ/mol from the main method on average (4.2% of their free energies' mean size). In 189 reactions with no outer waters, ωB97M-V by Psi4 was 0.9 kJ/mol from the main method on average (1.3% of their free energies' mean size).", "runs": "The runs below include those on rival forms, whose warnings needn't apply to the forms that are used."}, "results": [{"model": "with 12 outer waters", "equation": "[Co(NH₃)₅(H₂O)]³⁺ + e⁻ ⇌ [Co(NH₃)₅(H₂O)]²⁺", "known_error": "Against 76 potentials that were measured, or follow from measured constants, ωB97M-V's values with 12 outer waters were 0.20 V off on average (34% of their mean size), with a mean error of +0.12. The other methods' average misses were: PBE0-D3(BJ) 0.19, r²SCAN-D4 0.31, CCSD(T) 0.08 (on 12). Between like-charged cases that differ only in the ion or the ligand, the 104 changes were off by 35% of their measured mean size, and 96% of the 83 of 0.2 V or more had the right sign. Within one oxidation state, the 46 changes were off by 14% of their measured mean size, and 100% of the 35 of 0.2 V or more had the right sign. The check of ωB97M-V, whose marks were 0.3 V, 50% and 85%, was passed. For the 11 with this case's charges, the mean error was +0.10, with a standard deviation of 0.11. For the 7 with this ion, the mean error was +0.07, with a standard deviation of 0.13. For the 5 with this ligand, the mean error was +0.09, with a standard deviation of 0.03.", "scatter": "Independent searches of one solute's outer waters scatter by about 6 kJ/mol, which here is a standard deviation of about 0.08 in the value.", "standard potential against the hydrogen electrode, in V": {"ωB97M-V": 0.5, "PBE0-D3(BJ)": 0.72, "r²SCAN-D4": -0.13}, "agreement": "The 3 methods differ in sign, and span 0.85, or 170% of ωB97M-V's value. They share the structures and the model of the water, whose errors aren't in that spread."}, {"model": "with no outer waters", "equation": "[Co(NH₃)₅(H₂O)]³⁺ + e⁻ ⇌ [Co(NH₃)₅(H₂O)]²⁺", "known_error": "Against 76 potentials that were measured, or follow from measured constants, ωB97M-V's values with no outer waters were 0.47 V off on average (83% of their mean size), with a mean error of +0.43. The other methods' average misses were: PBE0-D3(BJ) 0.36, r²SCAN-D4 0.27, LC-ωPBE-D3(BJ) 0.44, CCSD(T) 0.29 (on 12). Between like-charged cases that differ only in the ion or the ligand, the 104 changes were off by 29% of their measured mean size, and 99% of the 83 of 0.2 V or more had the right sign. Within one oxidation state, the 46 changes were off by 18% of their measured mean size, and 100% of the 35 of 0.2 V or more had the right sign. The check of ωB97M-V, whose marks were 0.3 V, 50% and 85%, was missed. For the 11 with this case's charges, the mean error was +0.71, with a standard deviation of 0.29. For the 7 with this ion, the mean error was +0.54, with a standard deviation of 0.31. For the 5 with this ligand, the mean error was +0.44, with a standard deviation of 0.12.", "standard potential against the hydrogen electrode, in V": {"ωB97M-V": 0.97, "PBE0-D3(BJ)": 0.9, "r²SCAN-D4": 0.1, "LC-ωPBE-D3(BJ)": 0.63}, "agreement": "The 4 methods agree in sign, and span 0.87, or 90% of ωB97M-V's value. They share the structures and the model of the water, whose errors aren't in that spread.", "in_another_continuum": {"ωB97M-V in C-PCM": 1.29}}], "free_energy's_parts_kJ_per_mol, with H₂ as the reductant": {"ωB97M-V energy in a vacuum": 13.5, "ωB97M-V SMD solvation": 1077.9, "the protons' cited hydration": -1112.5, "B3LYP-D4 nuclear motion, with spin and symmetry": -72.6, "total with no outer waters": -93.7, "ωB97M-V change to the model with outer waters": 45.4, "total with 12 outer waters": -48.3}, "species": [{"species": "[Co(NH₃)₅(H₂O)]³⁺", "spin": "singlet", "spins_tried": ["singlet", "quintet"], "coordination_number": 6, "shape": "octahedral", "opposite_each_other": ["H₂O and NH₃", "NH₃ and NH₃", "NH₃ and NH₃"], "bonds_to_the_centre": [{"donor": "NH₃", "B3LYP-D4_lengths_Å": [1.938, 1.967, 1.968, 1.969, 1.971], "ωB97M-V_bond_orders": [0.48, 0.41, 0.41, 0.4, 0.4]}, {"donor": "H₂O", "B3LYP-D4_lengths_Å": [1.992], "ωB97M-V_bond_orders": [0.26]}], "ωB97M-V_charges_e": {"Co": 1.34, "NH₃, on average": 0.3, "H₂O": 0.18}, "most_positive_proton": {"on": "O", "ωB97M-V_charge_e": 0.448, "B3LYP-D4_bond_length_Å": 0.973}, "ωB97M-V_levels_eV": {"highest filled": -12.414, "lowest empty": -0.218}, "ωB97M-V_dipole_D": 1.96, "ωB97M-V_SMD_solvation_energy_kJ_per_mol": -1872.8, "B3LYP-D4_zero_point_energy_kJ_per_mol": 595.0, "symmetry_number": 4, "searched": {"relaxations by the learned potential": 1320, "constitutions ranked by DFT": 23, "forms that DFT began to relax": 28}, "B3LYP-D4_harmonic_wavenumbers_cm⁻¹": "22 69 82 92 114 141 213 230 237 269 282 293 300 311 329 388 436 472 485 489 507 589 727 728 743 780 799 804 824 828 829 838 854 1304 1322 1339 1341 1367 1580 1583 1585 1588 1591 1594 1600 1602 1606 1620 1645 3434 3435 3436 3436 3440 3534 3535 3537 3540 3542 3542 3542 3545 3545 3546 3722 3788", "B3LYP-D4_atoms_Å": "Co 0.000 0.000 0.000; N -1.948 -0.083 0.279; H -2.319 -0.975 -0.065; H -2.449 0.653 -0.229; H -2.235 -0.006 1.259; N 1.939 0.006 -0.359; H 2.243 0.837 -0.877; H 2.209 -0.801 -0.933; H 2.515 -0.037 0.487; N -0.068 1.935 -0.085; H 0.809 2.363 0.229; H -0.247 2.289 -1.031; H -0.807 2.315 0.516; N -0.319 -0.153 -1.935; H 0.431 0.252 -2.505; H -0.390 -1.143 -2.192; H -1.188 0.298 -2.240; N 0.330 0.138 1.935; H 0.450 -0.792 2.348; H 1.176 0.672 2.159; H -0.436 0.591 2.444; O 0.031 -1.990 0.084; H -0.501 -2.403 0.787; H 0.905 -2.414 0.146", "its_clusters_with_outer_waters": [{"hydrogen_bonds_given_to_the_outer_waters": 13, "hydrogen_bonds_taken_from_them": 0, "ωB97M-V_charge_on_them_e": 0.47, "B3LYP-D4_bonds_to_the_centre_Å": {"NH₃": [1.943, 1.965, 1.973, 1.973, 1.974], "H₂O": [1.977]}, "ωB97M-V_chemical_potential_less_that_with_no_outer_waters_kJ_per_mol": -18.7}], "the_first_cluster's_B3LYP-D4_atoms_Å": "Co 0.000 0.000 0.000; N -1.955 -0.152 0.219; H -2.295 -1.048 -0.137; H -2.436 0.582 -0.312; H -2.293 -0.069 1.185; N 1.947 0.171 -0.271; H 2.153 0.850 -1.013; H 2.384 -0.721 -0.526; H 2.407 0.521 0.578; N -0.004 1.860 0.561; H 0.780 2.026 1.205; H 0.109 2.506 -0.226; H -0.872 2.139 1.042; N -0.324 0.492 -1.874; H 0.474 0.975 -2.304; H -0.517 -0.353 -2.417; H -1.130 1.118 -1.972; N 0.258 -0.551 1.878; H -0.134 -1.485 2.022; H 1.240 -0.590 2.160; H -0.214 0.072 2.539; O 0.022 -1.895 -0.562; H -0.453 -2.483 0.093; H 0.928 -2.280 -0.680; O -3.845 -3.096 0.048; H -4.369 -2.349 0.377; H -3.797 -2.956 -0.911; O 2.552 -2.754 -0.902; H 2.741 -3.175 -1.755; H 2.889 -3.372 -0.233; O -2.680 2.578 -1.102; H -2.793 2.720 -0.129; H -3.518 2.848 -1.505; O -0.692 -5.834 1.671; H -0.049 -6.162 1.022; H -0.274 -5.996 2.531; O -0.389 3.910 -1.893; H -1.251 3.497 -1.642; H -0.366 4.760 -1.430; O 2.510 1.816 2.206; H 3.163 2.532 2.172; H 2.480 1.556 3.140; O -1.395 -3.210 1.275; H -2.278 -3.223 0.831; H -1.141 -4.155 1.412; O 1.927 2.441 -2.305; H 2.307 2.648 -3.171; H 1.156 3.046 -2.203; O -3.340 0.322 2.949; H -2.939 -0.534 3.249; H -4.286 0.136 2.853; O -2.628 2.702 1.633; H -2.913 1.927 2.162; H -2.777 3.498 2.191; O -2.281 -2.089 3.669; H -1.929 -2.527 2.858; H -1.522 -2.023 4.269; O -3.055 4.963 3.178; H -3.180 5.761 2.640; H -2.302 5.175 3.752"}, {"species": "[Co(NH₃)₅(H₂O)]²⁺", "spin": "quartet", "spins_tried": ["quartet", "doublet"], "ωB97M-V_⟨S²⟩": 3.755, "coordination_number": 6, "shape": "octahedral", "opposite_each_other": ["H₂O and NH₃", "NH₃ and NH₃", "NH₃ and NH₃"], "bonds_to_the_centre": [{"donor": "NH₃", "B3LYP-D4_lengths_Å": [2.171, 2.173, 2.175, 2.189, 2.192], "ωB97M-V_bond_orders": [0.19, 0.19, 0.19, 0.19, 0.19]}, {"donor": "H₂O", "B3LYP-D4_lengths_Å": [2.264], "ωB97M-V_bond_orders": [0.11]}], "ωB97M-V_charges_e": {"Co": 1.37, "NH₃, on average": 0.11, "H₂O": 0.07}, "ωB97M-V_spin_on_the_centre": 2.77, "most_positive_proton": {"on": "O", "ωB97M-V_charge_e": 0.425, "B3LYP-D4_bond_length_Å": 0.97}, "ωB97M-V_levels_eV": {"highest filled": -9.09, "lowest empty": 0.657}, "ωB97M-V_dipole_D": 1.88, "ωB97M-V_SMD_solvation_energy_kJ_per_mol": -794.9, "B3LYP-D4_zero_point_energy_kJ_per_mol": 558.8, "symmetry_number": 4, "searched": {"relaxations by the learned potential": 1320, "constitutions ranked by DFT": 14, "forms that DFT began to relax": 28}, "other_forms": [{"form": "[Co(NH₃)₅]²⁺", "spin": "quartet", "shape": "trigonal bipyramidal", "donors": {"NH₃": 5}, "free_energy_above_it_with_no_outer_waters_kJ_per_mol": {"ωB97M-V": 11.7, "PBE0-D3(BJ)": 6.3, "r²SCAN-D4": 10.1, "LC-ωPBE-D3(BJ)": 4.4}}, {"form": "[Co(NH₃)₅(H₂O)]²⁺", "spin": "doublet", "shape": "octahedral", "donors": {"NH₃": 5, "H₂O": 1}, "free_energy_above_it_with_no_outer_waters_kJ_per_mol": {"ωB97M-V": 34.9, "PBE0-D3(BJ)": 43.0, "r²SCAN-D4": 14.9, "LC-ωPBE-D3(BJ)": 19.1}}], "B3LYP-D4_harmonic_wavenumbers_cm⁻¹": "34i 20i 10 31 52 98 105 115 133 137 147 149 162 172 176 205 247 302 328 332 346 376 466 476 483 508 519 534 543 558 562 565 580 1180 1181 1184 1186 1191 1584 1588 1590 1590 1590 1592 1592 1593 1594 1595 1597 3452 3453 3453 3454 3455 3564 3565 3565 3566 3566 3567 3568 3568 3569 3571 3758 3837", "B3LYP-D4_atoms_Å": "Co 0.000 0.000 0.000; N 0.914 0.168 1.967; H 1.841 0.597 1.911; H 0.370 0.742 2.615; H 1.044 -0.740 2.421; N -0.820 -1.978 0.361; H -1.531 -2.219 -0.334; H -1.277 -2.040 1.275; H -0.124 -2.727 0.338; N 0.764 1.966 -0.584; H 0.023 2.648 -0.766; H 1.322 1.917 -1.440; H 1.369 2.379 0.129; N 1.837 -0.941 -0.738; H 2.632 -0.297 -0.763; H 2.118 -1.720 -0.138; H 1.745 -1.326 -1.681; N -1.871 0.915 0.619; H -2.597 0.824 -0.096; H -2.248 0.481 1.466; H -1.786 1.913 0.823; O -0.926 -0.162 -2.060; H -0.389 -0.633 -2.716; H -1.143 0.686 -2.478", "forms_compared_with_outer_waters": {"about": "Each is from its own search, and as DFT left it. Their free energies are by ωB97M-V and the learned potential's vibrations, and are unsure by about 10 kJ/mol. ", "forms": [{"form": "[Co(NH₃)₅(H₂O)]²⁺", "spin": "quartet", "shape": "octahedral", "donors": {"NH₃": 5, "H₂O": 1}, "free_energy_kJ_per_mol": 0}, {"form": "[Co(NH₃)₅(H₂O)]²⁺", "spin": "doublet", "shape": "octahedral", "donors": {"NH₃": 5, "H₂O": 1}, "free_energy_kJ_per_mol": 26}]}, "its_clusters_with_outer_waters": [{"hydrogen_bonds_given_to_the_outer_waters": 7, "hydrogen_bonds_taken_from_them": 1, "ωB97M-V_charge_on_them_e": 0.21, "B3LYP-D4_bonds_to_the_centre_Å": {"NH₃": [2.176, 2.183, 2.183, 2.189, 2.195], "H₂O": [2.242]}, "ωB97M-V_chemical_potential_less_that_with_no_outer_waters_kJ_per_mol": 19.6}], "the_first_cluster's_B3LYP-D4_atoms_Å": "Co 0.000 0.000 0.000; N 0.725 1.407 1.493; H 1.127 0.938 2.311; H 1.451 2.020 1.118; H -0.014 2.018 1.847; N 0.197 -1.659 1.414; H 0.178 -2.562 0.937; H -0.567 -1.668 2.096; H 1.066 -1.622 1.949; N -0.203 1.557 -1.517; H -1.121 1.543 -1.966; H 0.495 1.448 -2.261; H -0.082 2.497 -1.135; N 2.057 -0.411 -0.647; H 2.744 -0.132 0.056; H 2.204 -1.410 -0.810; H 2.308 0.063 -1.519; N -2.096 0.216 0.570; H -2.735 -0.133 -0.146; H -2.310 -0.283 1.437; H -2.347 1.195 0.729; O -0.751 -1.433 -1.552; H -0.131 -1.604 -2.298; H -1.544 -1.030 -1.991; O 0.422 2.173 4.955; H 0.827 2.966 4.573; H 0.987 1.421 4.644; O -2.269 -3.306 -0.235; H -1.617 -2.743 -0.718; H -2.088 -4.213 -0.523; O -2.985 -0.454 -2.740; H -3.213 0.476 -2.506; H -3.646 -1.032 -2.285; O -3.620 2.159 -2.086; H -3.105 2.817 -2.578; H -3.445 2.362 -1.153; O 0.670 -1.606 -3.904; H -0.155 -1.454 -4.436; H 1.080 -2.408 -4.262; O -1.680 -0.965 -5.090; H -2.243 -0.806 -4.293; H -2.143 -1.645 -5.602; O 1.805 -0.016 4.052; H 1.249 -0.768 4.383; H 2.679 -0.145 4.450; O -2.027 1.615 3.881; H -1.137 1.864 4.241; H -2.088 2.060 3.023; O 0.100 -1.952 4.936; H 0.325 -2.834 4.600; H -0.722 -1.695 4.447; O 2.013 0.767 -3.550; H 1.589 -0.092 -3.785; H 2.363 1.118 -4.381; O -4.540 -2.238 -1.358; H -5.081 -1.851 -0.653; H -3.781 -2.673 -0.894; O -2.078 -1.074 3.522; H -2.091 -0.092 3.672; H -2.930 -1.398 3.850"}], "run_times": ["a search by a learned potential (OrbMol-v2, with a cheap continuum), with single points by B3LYP-D4 in C-PCM water in PySCF, 7 runs (24 to 27 atoms): 134 to 371 s each on 16 vCPUs (AMD EPYC, Intel Xeon).", "relaxation of the likeliest forms by B3LYP-D4 in C-PCM water, in PySCF, 9 runs (24 to 27 atoms): 256 to 2,245 s each on 8 vCPUs (AMD EPYC, Intel Xeon).", "a search by a learned potential (OrbMol-v2, with a cheap continuum), with single points and forces by B3LYP-D4 in C-PCM water in PySCF, 4 runs (24 to 27 atoms): 173 to 552 s each on 16 vCPUs (AMD EPYC, Intel Xeon).", "a search by a learned potential (OrbMol-v2, with a cheap continuum and a closed-shell stand-in for the centre), with single points and forces by B3LYP-D4 in C-PCM water in PySCF (24 atoms): 314 s on 16 vCPUs (AMD EPYC).", "a search by a learned potential (OrbMol-v2, with a cheap continuum), with single points by B3LYP-D4 in C-PCM water in PySCF (3 atoms): 18 s on 8 vCPUs (AMD EPYC).", "relaxation of the likeliest forms by B3LYP-D4 in C-PCM water, in PySCF (3 atoms): 17 s on 4 vCPUs (AMD EPYC).", "vibrations by B3LYP-D4 in C-PCM water, in PySCF, 2 runs (2 to 3 atoms): 5 to 7 s each on 4 vCPUs (AMD EPYC).", "def2-TZVPD single points in PySCF, in four functionals in SMD water, and in ωB97M-V also in C-PCM and a vacuum, 15 runs (2 to 24 atoms): 5 to 1,113 s each on 4 vCPUs (AMD EPYC, Intel Xeon).", "vibrations by B3LYP-D4 in C-PCM water, in PySCF, 4 runs (21 to 24 atoms): 364 to 812 s each on 16 vCPUs (AMD EPYC).", "a search of outer waters by a learned potential (OrbMol-v2, with a cheap continuum), 3 runs (60 atoms): 1,111 to 1,829 s each on 32 vCPUs (AMD EPYC).", "relaxation with outer waters by B3LYP-D4 in C-PCM water, in PySCF, 3 runs (60 atoms): 1,006 to 4,409 s each on 16 vCPUs (AMD EPYC, Intel Xeon).", "vibrations with outer waters by B3LYP-D4 in C-PCM water, in PySCF, 7 runs (60 atoms): 1,478 to 2,478 s each on 32 vCPUs (AMD EPYC).", "def2-TZVPD single points in PySCF, in three functionals in SMD water, 3 runs (60 atoms): 1,374 to 1,674 s each on 16 vCPUs (AMD EPYC, Intel Xeon).", "relaxation by B3LYP-D4 in C-PCM water, in PySCF (2 atoms): 17 s on 4 vCPUs (AMD EPYC)."]}